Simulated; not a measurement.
{"formula": "Ba3SrFe2O9", "space_group": "P-3m1", "property": "effective masses", "method": {"name": "r²SCAN+U without spin–orbit coupling or phonons, as the bare bands' conductivity masses, averaged over each edge's carriers at 300 K", "program": "The DFT code and BoltzTraP2 26.3.1"}, "notes": ["A carrier's mass is the harmonic mean over directions.", "The distance to the next band is the least at one k-point, among the states within 0.1 eV of the edge.", "The moments are held in their order, which a real crystal may have lost at 300 K. Another order, even of nearly the same energy, can halve or double a heavy mass.", "Values are capped at 50 mₑ. A heavier mass is only rough, and the interpolation's noise can make it far too light.", "These masses can depend strongly on the U, and with the same U two codes differed by a quarter in one of our tests. Real carriers in such a crystal may hop as small polarons, which are left out.", "The remaining notes are on the crystal's structure and ground state.", "In our tests on oxides, the gap in r²SCAN with a U missed measured ones by 0.5 eV on average, and was about as often too wide as too narrow.", "r²SCAN+U can choose the wrong magnetic order, or give one to a crystal that really has none."], "caution": "Some of these results are doubtful; see the notes after them.", "values": {"electron_mass_mₑ": 3.1, "electron_masses_by_direction_mₑ": {"in the ab plane": 2.2, "along c": 36}, "electron_density_of_states_mass_mₑ": 3.8, "effective_density_of_conduction_states_at_300_K_per_cm3": 1.8e+20, "distance_to_the_next_conduction_band_of_its_spin_eV": 0.27, "hole_mass_mₑ": 3.7, "hole_masses_by_direction_mₑ": {"in the ab plane": 2.5, "along c": "over 50"}, "hole_density_of_states_mass_mₑ": 5.4, "effective_density_of_valence_states_at_300_K_per_cm3": 3.1e+20, "distance_to_the_next_valence_band_of_its_spin_eV": 0.0}, "structure": {"cell": {"a": 5.74, "c": 7.339}, "sites": [["Ba", "1a", 0, 0, 0], ["Ba", "2d", "1/3", "2/3", 0.301], ["Sr", "1b", 0, 0, 0.5], ["Fe", "2d", "1/3", "2/3", 0.8399], ["O", "3e", 0.5, 0, 0], ["O", "6i", 0.1839, 0.8161, 0.7034]], "relaxed_in": "r²SCAN+U (U = 2.5 eV on Fe)", "starting_structure": "a calculated one from the Alexandria database"}, "ground_state": {"method": "r²SCAN+U", "program": "dft", "energy_above_hull_meV_per_atom": 86, "magnetic_order": "antiferromagnetic"}, "notes_on_the_results": {"notes": ["Holes: 2.52 mₑ in the ab plane and 83 along c, with a harmonic mean of 3.73. Their density-of-states mass, with all bands and valleys, is 5.39 mₑ. At the edge's own wavevector, the next band of its spin lies 0.07 eV lower. Among the states within 0.1 eV of the edge, that vertical distance falls to zero.", "The gap of these bands, 0.53 eV, is well under HSE06's, 1.46, but HSE06 can overstate the gaps of such compounds, so either may be the nearer.", "The real crystal may be a metal, without these band edges.", "The magnetic cell is twice as large as the crystal's primitive cell. That folds the bands, so the next band can be the same one, brought from another wavevector."], "on_the_method": {"known_error": "We have no test on magnets or on bands as narrow as its electrons' and holes', whose masses depend strongly on the functional and the U, and whose real carriers often hop as small polarons."}}, "run_times": {"this_property": ["r²SCAN+U single point with band energies, 6 runs (30 atoms, 144 k-points, spin-polarised): from 19 s (bands at 19 k-points) to 2.5 min (bands at 320 k-points) on 16 vCPUs (AMD EPYC), summing to 8.8 min.", "BoltzTraP2, band interpolation and Boltzmann transport (30 atoms, 26 bands, 413 irreducible k-points): 12 s on 4 vCPUs (AMD EPYC).", "Together these used 2.4 vCPU-hours."]}}